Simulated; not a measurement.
{"series": "the O 1s line of O that is bonded to two Al and two Zr at an interface, from that of the amorphous ZrO₂ there, by the stack", "what_changes": "the stack, and the atom's own place and strain", "about": "These values are gathered from the members' own records, and the series may have further members that aren't given here. A pair of members is compared in the methods that have both. The methods disagree on it if two put it in opposite orders, each by more than any stated margin, and it's otherwise too close to tell if one is within that margin. Signs are counted likewise. A percentage is null where the mean size is within the margin. Agreement between methods doesn't show that they're right.", "quantities": [{"quantity": "its shift, in eV", "methods_and_checks": ["XPS binding energies by ΔSCF in VASP 6.6.1, with plane waves to 420 eV and PAW potentials, in the screened hybrid HSE06, the meta-GGA r²SCAN and the GGA PBEsol, each self-consistent. A binding energy is the total energy with one core electron taken from one atom, less the ground state's, with the atoms held. The valence electrons relax about the hole. The hole is spherical and has no spin, and the other core electrons are frozen, so there are no multiplets, spin–orbit splittings, satellites or widths. The structures were relaxed beforehand in our DFT code's HSE06. The runs have the one k-point (¼, ¼, ¼). The electron leaves the cell, and the hole's periodic images are removed by this study's own solution of Komsa and Pasquarello's model, with the layers' calculated optical permittivities. That leaves a lone hole at its nearest interface, with the thick layer on each side going on for ever, and with any layer of under 8.5 Å between them as it is. No layer has free carriers. Each binding energy is calculated as a difference from the same line in a gas, and put on an absolute scale by the measured O 1s at 539.9 eV in H₂O (as given in Huang, J. Chem. Theory Comput., 20, 7990, 2024). A shift uses no measured value. The valence edge of amorphous ZrO₂ is its bulk's, at the layer's middle in the clean stack, in each functional's own bands, and a crystal's includes spin–orbit coupling. Its distance from this cell's last filled level is our DFT code's, with r²SCAN's for PBEsol. A measurement from the Fermi level is higher by that level's height over the edge. Against measurements, this study's HSE06 values (r²SCAN's at metals) were off on average by 0.32 eV (28.4%) in 55 shifts of atoms at interfaces or defects (with the right sign in 50 of the 51 of 0.3 eV or more), 0.33 eV (12.1%) in 16 shifts between layers (with the right sign in 16 of the 16 of 0.3 eV or more) and 0.42 eV (42% of a typical shift of 1 eV) in 38 lines counted from another element's or from a metal's Fermi level. Our marks are 25% with nine right signs in ten for each of the first two groups, and 0.5 eV for the third. By those, the first misses. Without GeO₂'s values, whose miss led us to change Ge's PAW file, the first group was 0.29 eV (26.6%) off, and the first misses. 49 more measured values have no calculated one. A measured peak's assignment to a bonding is itself often inferred, and some were measured on another shell, as Ga's and Ge's 3d. Of the shifts in the first two groups, O's 12 were 0.50 eV (32.1%) off. As a test of the frozen core, HSE06's shifts between gas molecules were set against all-electron ΔSCF in PySCF: O 1s was, on average over 15 shifts, 0.02 eV (1%) off. Each value is one atom's, in one small model, and atoms of one bonding differ by a few tenths of an eV in a glass. The core is frozen but for the hole."], "members": [{"member": "O110 in a stack of amorphous ZrO₂ on amorphous Al₂O₃, 0.4 Å into the amorphous ZrO₂ from interface 1", "HSE06": 0.6, "r²SCAN": 0.59, "PBEsol": 0.57}, {"member": "O91 in a stack of amorphous ZrO₂ on amorphous Al₂O₃, 0.2 Å into the amorphous ZrO₂ from interface 2", "HSE06": 1.37, "r²SCAN": 1.36, "PBEsol": 1.3}], "agreement": {"margin": 0.1, "all methods": {"on_each_member's_sign": {"agree": 2, "disagree": 0}, "on_each_pair's_order": {"agree": 1, "disagree": 0}}, "r²SCAN against HSE06": {"on_each_member's_sign": {"agree": 2, "disagree": 0}, "on_each_pair's_order": {"agree": 1, "disagree": 0}, "mean_difference": -0.01, "mean_absolute_difference_as_percent_of_the_mean_size": 1.0, "mean_absolute_difference_in_changes_between_members_as_percent_of_their_mean_size": 0.0}, "PBEsol against HSE06": {"on_each_member's_sign": {"agree": 2, "disagree": 0}, "on_each_pair's_order": {"agree": 1, "disagree": 0}, "mean_difference": -0.05, "mean_absolute_difference_as_percent_of_the_mean_size": 5.1, "mean_absolute_difference_in_changes_between_members_as_percent_of_their_mean_size": 5.2}}}]}